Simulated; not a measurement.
{"property": "core-level binding energies and their shifts (XPS)", "surface": "fluorinated monoclinic HfO₂(001), with 7.6 bridging F per nm²", "species": "H2S (hydrogen sulfide), adsorbed whole. Its S is bonded to 1 Hf of the surface. It donates 1 hydrogen bond.", "structure_from": "r²SCAN+rVV10 in our DFT code relaxed it, after a search with a learned potential. It's the lowest structure found in which the adsorbate stays whole, and its reactions, which may lead lower, weren't searched for. In that functional it lies at -0.93 eV from the clean slab and the free adsorbate.", "series": ["Core levels after adsorption of the hydrides of Si, P, S and Cl on fluorinated monoclinic HfO₂(001), with 7.6 bridging F per nm², changing the element", "Core levels after adsorption of H2S on monoclinic HfO₂(001), changing how the surface is ended"], "slab": "The slab was cut from the bulk crystal, with 4 trilayers, of which the lowest is held. Water was split on it, at places that were sought with the learned potential PET-MAD and ranked in r²SCAN+rVV10, and each OH was then replaced by F. Its back has the same ending, which is held too. Here its cell has 16 F, 56 O, 32 Hf, S and 2 H in all, on 1.06 nm², which makes 0.95 of the added species per nm². A form in which half of the F have changed places with O is lower by about 0.01 eV for each F. The clean face is metastable, as a rearranged form of a slab of 104 atoms lies about 0.2 eV lower in r²SCAN+rVV10.", "definition": "A binding energy is the energy that takes one electron out of that atom's core shell, with the other electrons relaxed and the nuclei held, as in the main line of an X-ray photoelectron spectrum (XPS). It counts from the clean face's vacuum level, with the substrate's own lines held where they are on the clean face, as spectra are aligned in practice. A measured spectrum counts from the sample's Fermi level, and so lies several eV lower, so it's the distances between the lines here, the substrate's included, that compare with one. A shift is this line less the other, so that a positive one is a higher binding energy. Its initial-state part is the change in the depth of the shell's Kohn–Sham level without a hole, and its final-state part is the rest, which is negative where the hole is better screened. Satellites, multiplets and vibrations are left out.", "method": "Plane-wave PAW DFT in VASP 6.6.1, in r²SCAN, HSE06 and PBEsol, all on that one structure, with a cutoff of 450 eV, real-space projectors, Gaussian smearing of 0.05 eV, the Γ point, and the Coulomb kernel cut off across the vacuum. The PAW files are F, O, Hf_sv_GW, S_GW and H. Each energy is the difference of two self-consistent total energies, with and without the hole (ΔSCF). The hole is spherical and has no spin, and the rest of the core is frozen. The runs have no spin. The electron leaves the slab. Our own classical correction turns the thin slab, with a hole in every cell, into a thick solid with one hole. It treats the hole as a charge in a layered dielectric (after Komsa and Pasquarello, Phys. Rev. Lett. 110, 095505, 2013), whose permittivity is the slab's own answer to a field in r²SCAN. With a hole the bands' fillings are held, with few or no empty bands, so VASP's warnings of too few bands and of their order are expected. The energy is minimised until a step gains under 3 meV, or for at most 16 steps (twice, if those still gain over 30), in PBEsol from the ground state's orbitals, and then in each other functional from the last one's. That aims at the state which grows out of the ground state, though where the hole pulls an empty level down, electrons can drift into it. Charges are Bader's, from critic2, and count the hole's own. They're only a rough guide to a shift, since a hole makes its atom's basin swell, and the border between two atoms of one element moves easily. So a species' gain of Bader electrons overstates what the hole draws from the slab, most of all where its atom is bonded to the surface. A bond here is a distance within about 0.4 Å of the sum of two covalent radii.", "scale": "The calculation gives only differences, so each functional is made to match one measured line of each element, which no shift depends on: S 2p3/2 at 170.2 eV in H2S gas (as given by Jolly, 1980); Hf 4f7/2 at 14.2 eV from the Fermi level in hafnium (as given by the X-Ray Data Booklet), with HSE06 made to match r²SCAN on HfCl4 gas instead; O 1s at 539.9 eV in H2O gas (as given by Ozaki et al., 2016). ", "known_errors": "Our lab check was on OH, water and small molecules on oxides, half of them on TiO₂. r²SCAN missed 14 measured shifts between two lines of one element in one sample by 0.30 eV on average, or 11% of their mean size (HSE06 by 0.31 eV and PBEsol by 0.29 eV), and by 1.1 at most, and had the right sign in 14 of the 14 of 0.2 eV or more. It missed 4 distances between lines of unlike elements by 0.34 eV on average, or 0.16% (HSE06 by 0.26 eV and PBEsol by 0.53 eV), and by 0.5 at most. That met our own marks. It had no case like this one, with such a species on this sort of substrate, so these values' errors may be larger. A transition metal's own line in a compound is less sure: r²SCAN missed 6 measured shifts of Ti, Cr, Fe and Co between gases by 0.45 eV on average, or 18% (HSE06 by 0.30 eV). The scale of Hf is set in a metallic crystal, and carries over to other materials less well. On such scales r²SCAN's binding energies of gases were off from measurements by -0.1 to +0.1 eV for Sn, -1.2 to -0.3 eV for Ti, -1.1 to -0.3 eV for Cr, +0.3 to +0.4 eV for Fe and +0.2 to +0.9 eV for Co (at most 0.3%), and no other element was tested. A distance between such a line and another element's has that error too, and shifts between like compounds should be surer. On the molecules by which we chose the PAW files, r²SCAN's shifts differed on average from those of all-electron PySCF, whose whole core relaxes, by 0.29 eV for S (6%; 6 molecules; 0.05 eV in the final-state part alone), 0.04 eV for Hf (2%; 3 molecules; 0.25 eV in the final-state part alone) and 0.03 eV for O (2%; 8 molecules; 0.05 eV in the final-state part alone). In tests on a few insulators and semiconductors, a line moved by 0.03 eV on average and 0.16 at most with the holes twice as far apart, at the same coverage (21 holes, in PBEsol); by 0.03 eV on average and 0.10 at most with a thicker slab (9 holes, in PBEsol); by 0.01 eV on average and 0.08 at most with a finer k-mesh (15 holes, in PBEsol); by 0.03 eV on average and 0.13 at most with a cutoff of 600 eV and exact projectors (9 holes, in r²SCAN). Between our thin slabs of one compound, the distance of the substrate's own lines from each other varies by up to about 0.4 eV (0.7 in SrTiO₃). No shift of a surface species from a free molecule was checked against measurements, and such a one also has the error of the face's vacuum level. The lines are for this coverage, and include the field of the species in the other cells. In three PBEsol tests outside metals, a quarter of the coverage moved a line by 0.14 to 0.37 eV, or 14 to 27% of the species' change to the vacuum level. A line also depends on its structure: bonds 0.02 Å shorter moved one molecule's Hf 4f by 0.22 eV.", "substrate": {"about": "Its own lines are of a hole on one atom near the clean slab's middle, which is only 5 Å under its outermost atoms, moved by their initial-state shifts to the mean of that element's atoms there.", "binding_energy_eV": {"Hf 4f7/2": {"r²SCAN": 22.56, "HSE06": 22.59, "PBEsol": 22.15}, "O 1s": {"r²SCAN": 536.44, "HSE06": 536.48, "PBEsol": 536.52}}, "standard_deviation_of_those_atoms'_levels_in_r²SCAN_eV": {"Hf": 0.04, "O": 0.17}, "electronic_permittivity_in_the_slab's_middle_in_r²SCAN": 4.3, "change_of_the_vacuum_level_from_the_clean_face's_in_r²SCAN_eV": -0.36}, "lines": [{"line": "S 2p3/2", "atom": "S1", "which_is": "S in H2S, bonded to 2 H, and to Hf of the surface", "atoms_like_it_with_itself": 1, "bond_lengths_ang": {"H": [1.35, 1.36], "surface Hf": [2.79]}, "hydrogen_bonds": ["donated to O, 1.98 Å from the H"], "height_over_the_clean_face's_outermost_heavy_atom_ang": 1.5, "binding_energy_eV": {"r²SCAN": 169.86, "HSE06": 169.93, "PBEsol": 169.77}, "shifts": [{"from": "free H2S's S bonded to 2 H", "eV": {"r²SCAN": -0.34, "HSE06": -0.27, "PBEsol": -0.43}, "initial-state_part_in_r²SCAN_eV": 1.42, "final-state_part_in_r²SCAN_eV": -1.76}], "in_r²SCAN": {"bader_charge_without_and_with_the_hole_e": [-0.08, -0.1], "species'_gain_of_bader_electrons_with_the_hole": 0.21, "correction_for_the_hole's_images_already_included_eV": 3.27}}, {"line": "Hf 4f7/2", "atom": "Hf2", "which_is": "surface Hf bonded to 4 O and 2 F, and to S of the species", "atoms_like_it_with_itself": 1, "bond_lengths_ang": {"O": [1.94, 2.05, 2.14, 2.24], "F": [2.1, 2.17], "species S": [2.79]}, "height_over_the_clean_face's_outermost_heavy_atom_ang": -1.0, "binding_energy_eV": {"r²SCAN": 22.61, "HSE06": 22.64, "PBEsol": 22.21}, "shifts": [{"from": "the substrate's own line", "eV": {"r²SCAN": 0.05, "HSE06": 0.05, "PBEsol": 0.06}, "initial-state_part_in_r²SCAN_eV": -0.17, "final-state_part_in_r²SCAN_eV": 0.22}], "in_r²SCAN": {"bader_charge_without_and_with_the_hole_e": [2.62, 2.76], "correction_for_the_hole's_images_already_included_eV": 2.91}}], "agreement_of_the_functionals": {"shifts_whose_sign_they_agree_on": 1, "shifts_whose_sign_they_disagree_on": 0, "other_shifts_within_0.1_eV_of_zero_in_one_or_more": 1, "their_mean_span": "0.08 eV, or 43% of the shifts' mean size"}, "clean_face's_top_atoms'_binding_energies_in_r²SCAN_eV": ["Hf bonded to 4 O and 2 F, 1.1 Å deep: 22.73", "Hf bonded to 5 O and 2 F, 1.4 Å deep: 22.87"], "structure": {"about": "In Å, with z along the outward normal. The atoms with lines are numbered, and the rest of the species and the slab's nearest atoms follow.", "cell_ang": [[10.179, 0.0, 0.0], [0.0, 10.368, 0.0], [0.0, 0.0, 22.0]], "atoms": ["S1 0.00 0.00 0.00", "Hf2 -1.10 -0.53 -2.50", "H 1.29 0.17 -0.42", "H -0.27 1.32 0.01", "O -2.48 0.57 -1.70", "O 2.74 0.59 -1.69", "O 0.23 0.84 -3.22", "F -2.11 -2.04 -1.44", "O -1.63 -2.06 -3.91", "F 0.56 -1.88 -2.17", "O -2.11 0.48 -4.23", "F -2.05 3.13 -1.49", "F 3.00 -2.02 -1.48", "F 0.56 3.38 -2.09", "Hf 1.93 1.95 -2.89", "Hf -3.17 1.95 -2.88", "Hf -3.13 -3.23 -2.86", "Hf -0.53 1.57 -5.14", "Hf -2.75 -1.05 -5.56", "Hf 3.98 -0.56 -2.62"]}, "run_times": ["the ground state of a slab in VASP, in PBEsol and then r²SCAN and then HSE06, with its answer to a field (107 atoms): 2,035 s on 16 vCPUs (AMD EPYC).", "a core hole of a slab in VASP, in PBEsol and then r²SCAN and then HSE06, 2 runs (107 atoms): 1,042 to 2,156 s each on 16 vCPUs (AMD EPYC)."]}